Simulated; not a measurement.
{"formula": "CdGaAsS", "space_group": "R3m", "property": "dielectric response", "method": {"name": "r²SCAN perturbation theory, at 0 K", "program": "dft", "known_error": "In our tests against measurements, in r²SCAN, electronic permittivities of main-group and closed-shell compounds were typically 4% too high (65 crystals), and static ones under 20 were 4% off (85, mostly measured at room temperature)."}, "notes": ["In our tests on crystals that have gaps under 1.5 eV and no Pb or Bi, the electronic permittivity was up to 40% off.", "The indices and the reflectance, at normal incidence, hold well below the gap and above the vibrations, and the polarisability is by Clausius and Mossotti's relation. A single permittivity is a mean over directions, and the single index and the reflectance follow from the mean electronic permittivity. The principal indices are listed lowest first, and the birefringence is their spread.", "Tensors have x along a and y in the plane of a and b, and a Born tensor is that of the atom at its site's listed position, with a row for each direction of the field.", "The listed frequencies are harmonic, at Γ and transverse, with each degenerate set given once. Stability away from Γ wasn't calculated.", "The static permittivity is for a cell that keeps its shape, so it leaves out any part from a piezoelectric strain."], "caution": "Some of these results are doubtful; see the notes after them.", "values": {"static_permittivity": 11.6, "electronic_permittivity": 8.44, "ionic_permittivity": 3.12, "refractive_index": 2.91, "principal_refractive_indices": [2.798, 2.957, 2.957], "birefringence": 0.16, "reflectance_below_the_gap": 0.238, "electronic_polarisability_Å3_per_formula_unit": 16.3, "static_permittivity_tensor": [[11.7, 0, 0], [0, 11.7, 0], [0, 0, 11.3]], "electronic_permittivity_tensor": [[8.75, 0, 0], [0, 8.75, 0], [0, 0, 7.83]], "born_charges_e": [{"site": "Cd", "mean": 2.13, "tensor": [[2.0, 0, 0], [0, 2.0, 0], [0, 0, 2.4]]}, {"site": "Ga", "mean": 2.41, "tensor": [[2.45, 0, 0], [0, 2.45, 0], [0, 0, 2.31]]}, {"site": "As", "mean": -2.01, "tensor": [[-2.33, 0, 0], [0, -2.33, 0], [0, 0, -1.38]]}, {"site": "S", "mean": -2.53, "tensor": [[-2.12, 0, 0], [0, -2.12, 0], [0, 0, -3.33]]}], "infrared_active_frequencies_cm-1": [52, 170, 225, 235, 257, 312], "permittivity_that_each_adds": [0.06, 0.28, 0.17, 1.04, 0.87, 0.71], "other_optical_frequencies_cm-1": [], "highest_polar_longitudinal_frequency_cm-1": 355}, "structure": {"cell": {"a": 4.05, "c": 20.212}, "sites": [["Cd", "3a", 0, 0, 0], ["Ga", "3a", 0, 0, 0.4996], ["As", "3a", 0, 0, 0.8709], ["S", "3a", 0, 0, 0.3844]], "relaxed_in": "r²SCAN", "starting_structure": "a calculated one, made by putting other elements into a structure from the Materials Project or the Crystallography Open Database and relaxing it with the learned potential PET-OMat"}, "ground_state": {"method": "r²SCAN", "program": "dft", "energy_above_hull_meV_per_atom": 12, "magnetic_order": "none"}, "notes_on_the_results": {"notes": ["The k-mesh may be coarse for the vibrations. It wasn't refined further, since a small error in their forces would change the static permittivity by under 4%.", "The least direct gap is only 1.00 eV in r²SCAN, whose gaps are usually too narrow, so the electronic permittivity and the figures that follow from it may be too large. In our tests r²SCAN's ε∞ was 7% above measurement in GaAs, but 29% in Cu₂O, whose band edge has d states.", "Of the 3.12 that the ions add to the mean permittivity, 1.04 comes from the vibration at 235 cm⁻¹ (kinetic energy 83% S and 17% Cd), 0.87 from that at 257 cm⁻¹ (51% Ga and 49% As) and 0.71 from that at 312 cm⁻¹ (78% S and 21% Ga). The lowest vibration that adds 0.1 or more is at 170 cm⁻¹ (56% Cd and 32% Ga), and adds 0.28. The polar vibrations' mean frequency, weighted by what each adds and taken over inverse squares, is 242 cm⁻¹. That leaves out those under 170 cm⁻¹, which together add only 0.06.", "The lowest optical vibration's kinetic energy is 44% Cd, 25% As and 24% Ga, and the highest one's 78% S and 21% Ga.", "The remaining notes are on the crystal's structure and ground state.", "At its size, the gap in r²SCAN is typically 20 to 40% too narrow, by our tests, and can be under half the real one."]}, "run_times": {"this_property": ["r²SCAN DFPT Γ-point phonons, permittivity and Born charges with their ground state (4 atoms, 256 k-points, 256-point k-mesh for the density and further k-points of its own for the field's response): 25 s on 16 vCPUs (AMD EPYC)."]}}